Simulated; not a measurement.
{"formula": "MoTe2", "space_group": "R3m", "property": "surface energy and band edges", "of": {"face": "(0 0 0 1)", "terminations": ["Te, with Mo at 1.79 Å beneath it as cut", "Te, with Mo at 1.79 Å beneath it as cut"]}, "method": {"name": "r²SCAN+rVV10 on a slab, with HSE06 for the band edges that are marked so", "program": "dft", "known_error": "In our tests on ten faces, ionisation energies were on average 0.4 eV off in HSE06 and 0.8 in r²SCAN, and up to 1.1 and 1.7 too low (MgO), and seven faces' affinities 0.3 and 0.4 eV off on average, and up to 0.9 and 1.2; the surface energy is untested."}, "notes": ["Layers, chains or molecules can stay where they began, with forces under the limit, so the outer atoms' moves are unsure.", "The cut breaks no bond between nearest neighbours.", "The slab's two sides end in the same planes, but their atoms may lie differently, so its energy and stress are their means, and any pair of numbers has one for each.", "The slab is bare and stoichiometric. A learned potential (PET-OMat) chose its cut, and r²SCAN+rVV10 relaxed it from the crystal's own positions, with its middle held. A reconstruction may have been missed.", "The values leave out spin–orbit coupling.", "The remaining notes are on the crystal's structure and ground state.", "Without spin–orbit coupling, a narrow gap in r²SCAN+rVV10 of a compound of Sb, Te, Hg or Tl can be too wide as well as too narrow."], "values": {"mean_surface_energy_J_per_m2": 0.19, "cleavage_energy_meV_per_A2": 23.3, "ionisation_energy_eV": [4.88, 4.99], "electron_affinity_eV": [3.96, 4.08], "ionisation_energy_hse06_eV": [5.02, 5.14], "electron_affinity_hse06_eV": [3.78, 3.9], "mean_tensile_surface_stress_averaged_over_directions_N_per_m": 0.1, "outer_atoms_move_out_from_slab_middle_A": [{"Te": 0.0}, {"Te": 0.0}]}, "measured": ["Measured on Te2Mo (P63/mmc): electron affinity 4.14 eV (film, 5.6 nm, UPS valence edge combined with the Tauc gap).", "Measured on MoTe2 (P63/mmc): ionisation energy 4.9 eV ((0001) face, photoemission)."], "structure": {"cell": {"a": 3.546, "c": 21.336}, "sites": [["Mo", "3a", 0, 0, 0], ["Te", "3a", 0, 0, 0.2494], ["Te", "3a", 0, 0, 0.4174]], "relaxed_in": "r²SCAN+rVV10", "starting_structure": "a calculated one from the Alexandria database", "slab": {"atoms": 9, "thickness_A": 21.3, "surface_cell": {"a": 3.55, "b": 3.55, "gamma": 120.0}}}, "ground_state": {"method": "r²SCAN+rVV10", "program": "dft", "energy_above_hull_meV_per_atom": 0, "magnetic_order": "none"}, "run_times": {"this_property": ["The learned potential PET-OMat, first guess at the structure, which DFT may not use (3 atoms): 7 s on 4 vCPUs (Intel Xeon).", "The learned potential PET-OMat, screening and relaxations of candidate slabs (at most 128 atoms, 12 faces): 85 s on 16 vCPUs (Intel Xeon).", "r²SCAN+rVV10 single point, 5 runs: from 6 s (6 atoms, 25 k-points, cell with vacuum) to 14 s (9 atoms, 64 k-points, cell with vacuum) on 4 vCPUs (AMD EPYC), summing to 51 s.", "r²SCAN+rVV10 relaxation in a fixed cell, 2 runs (49 k-points, cell with vacuum): 13 s (6 atoms, 5 steps) and 13 s (9 atoms, 2 steps) on 4 vCPUs (AMD EPYC).", "r²SCAN+rVV10 single point with band energies, 2 runs: 7 s (3 atoms, 256 k-points, bands at 1 k-point) and 18 s (9 atoms, 64 k-points, bands at 19 k-points, cell with vacuum) on 4 vCPUs (AMD EPYC).", "HSE06 single point with band energies (3 atoms, 256 k-points, bands at 4 k-points): 18 s on 16 vCPUs (AMD EPYC).", "HSE06 single point, 2 runs: 18 s (3 atoms, 256 k-points) and 20 s (6 atoms, 25 k-points, cell with vacuum) on 16 vCPUs (AMD EPYC).", "Together these used 45 vCPU-minutes."]}}